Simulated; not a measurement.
{"formula": "TlMgMnBr5", "space_group": "C2/c", "property": "magnetic ordering temperature, exchange couplings and magnons", "method": {"name": "r²SCAN+U+rVV10 (U = 1.7 eV on Mn) fit to collinear orders' energies, with a classical Monte Carlo", "program": "The DFT code and UppASD 6.0.2", "known_error": "On oxides and fluorides with a U it was mostly too low, and came within a quarter of the measured ordering temperature for 7 of 9 in our first test but only 1 of 11 in a second, where it gave 0.1 to 2 times the measured one, and it was far too high for a ferromagnetic iodide."}, "notes": ["The couplings are from the energies of collinear orders, with the relaxed crystal held. 15 runs were made, in cells of up to 32 atoms. The k-meshes have 12 to 27 points.", "The magnons are from linear spin-wave theory without anisotropy.", "The Curie–Weiss temperature is much rougher than an ordering temperature, and can have the wrong sign where couplings compete.", "A coupling's neighbours are the number of such pairs that an atom of its first site has, on average.", "With the same couplings, quantum spins S would have mean-field and Curie–Weiss temperatures (S + 1)/S times as large as these classical ones.", "With a U the couplings and magnons may still be too strong. Classical spins order too low, which can hide that in the temperature.", "The values leave out spin–orbit coupling.", "The remaining notes are on the crystal's structure and ground state.", "In our tests on five chlorides and bromides, the gap in r²SCAN with a U was up to 1.5 eV too narrow.", "With spin–orbit coupling a gap in r²SCAN+U+rVV10 is usually too narrow, so it needn't be nearer the real one than the gap without.", "r²SCAN+U+rVV10 can choose the wrong magnetic order, or give one to a crystal that really has none."], "caution": "Some of these results are doubtful; see the notes after them.", "structure": {"cell": {"a": 8.986, "b": 12.1, "c": 9.633, "beta": 110.46}, "sites": [["Tl", "4e", 0, 0.3448, 0.25], ["Mg", "4a", 0, 0, 0], ["Mn", "4e", 0, 0.6807, 0.25], ["Br", "4e", 0, 0.0763, 0.25], ["Br", "8f", 0.1192, 0.2004, 0.6038], ["Br", "8f", 0.1929, 0.4318, 0.9552]], "relaxed_in": "r²SCAN+U+rVV10 (U = 1.7 eV on Mn)", "starting_structure": "a calculated one from the Alexandria database"}, "values": {"neel_temperature_K": 2.0, "mean_field_temperature_K": 2.9, "curie_weiss_temperature_K": -4.0, "model_keeps_the_order": true, "magnon_bandwidth_meV": 0.33, "fastest_magnon_speed_km_per_s": 0.22, "slowest_magnon_speed_km_per_s": 0.13, "mean_spins_with_what_they_induce_μB": {"Mn": 5.0}, "chief_couplings": [{"pair": "Mn–Mn", "distance_Å": 5.57, "neighbours": 2, "spins": "opposed", "J_meV": -0.12}, {"pair": "Mn–Mn", "distance_Å": 6.51, "neighbours": 2, "spins": "parallel", "J_meV": -0.05}, {"pair": "Mn–Mn", "distance_Å": 7.54, "neighbours": 4, "spins": "opposed", "J_meV": -0.13}, {"pair": "Mn–Mn", "distance_Å": 7.83, "neighbours": 2, "spins": "opposed", "J_meV": -0.06}, {"pair": "Mn–Mn", "distance_Å": 8.99, "neighbours": 2, "spins": "parallel", "J_meV": -0.03}]}, "ground_state": {"method": "r²SCAN+U+rVV10", "program": "dft", "energy_above_hull_meV_per_atom": 72, "magnetic_order": "antiferromagnetic"}, "notes_on_the_results": {"notes": ["They are fitted to E = −Σ J e·e over pairs of unit vectors, so a positive J favours parallel spins. There are 6 couplings, out to 9.1 Å, which take in those of longer bonds. Of the couplings, 1 is too small to tell from none, and taken as none. The fit misses the energies by 0.02 meV per spin, where those energies span 0.92 meV per spin. So large a misfit could hide weak couplings that matter, so the results are rough.", "All of one atom's couplings add up to: Mn +0.74 meV. In such a sum each counts as positive where it favours this order. In the model, parallel spins lie 0.89 meV per spin above this order, with the structure held.", "In the model this order is stable against every small turn, so no spiral, canting or other order lies lower.", "The remaining notes are on the crystal's structure and ground state.", "The ground state's band edges weren't searched for again with spin–orbit coupling, so its gap with that may be too wide."]}, "run_times": {"this_property": ["r²SCAN+U+rVV10 single point, 15 runs (spin-polarised): from 6 s (16 atoms, 3×3×3 k-mesh) to 26 s (32 atoms, 12 k-points) on 16 vCPUs, summing to 3.9 min.", "UppASD, classical Heisenberg Monte Carlo temperature scan with the model's ground state and spin waves (4 spins and 24 couplings per cell, supercells of some thousands of spins): 13 s on 16 vCPUs (Intel Xeon).", "Together these used 66 vCPU-minutes."]}}